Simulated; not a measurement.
{"formula": "CrSnF5", "space_group": "Immm", "property": "electric field gradients and quadrupole couplings", "method": {"name": "r²SCAN+U (U = 1 eV on Cr)", "program": "dft", "known_error": "In our tests on 74 crystals, none a known magnet or with a U, 83 quadrupole couplings lay typically 10% from the measured ones, but small ones can be far off, and in four salts with nearly degenerate d orbitals Fe's Mössbauer splittings were mostly 1.6 to 3 times too large."}, "notes": ["The gradients are for atoms at rest. Vzz is the tensor's principal value of largest size. A coupling is the size of eQVzz/h, for the isotope's tabulated quadrupole moment Q (Stone, IAEA, INDC(NDS)-0833, 2021). A site's number counts its element's sites in the structure's order.", "Spin–orbit coupling is left out, which can move the gradients at and beside Sn. In our tests it moved some heavy elements' by next to nothing, and Bi's in Bi₂Se₃ by over half.", "The gradients are those of the magnetic state, whose order, uneven filling of the orbitals or slight distortion can give a site a gradient or an asymmetry that the structure's symmetry forbids. Where it makes a site's atoms differ, the largest is given. An NQR line leaves out the hyperfine field of that order, which would split it.", "The remaining notes are on the crystal's structure and ground state.", "In our tests on five chlorides and bromides, the gap in r²SCAN with a U was up to 1.5 eV too narrow. We have tested no fluoride, whose gap may be several eV too narrow.", "r²SCAN+U can choose the wrong magnetic order, or give one to a crystal that really has none."], "caution": "Some of these results are doubtful; see the notes after them.", "values": {"sites": {"Cr": {"Vzz_1e21_V_per_m2": -4.03, "asymmetry": 0.8, "Vzz_axis": "along c (towards a neighbouring F)", "isotope": "53Cr", "quadrupole_coupling_size_MHz": 14.6, "highest_NQR_line_MHz": 8.04}, "Sn": {"Vzz_1e21_V_per_m2": -6.28, "asymmetry": 0.98}, "F1": {"Vzz_1e21_V_per_m2": 13.8, "asymmetry": 0.21}, "F2": {"Vzz_1e21_V_per_m2": 7.81, "asymmetry": 0.88}, "F3": {"Vzz_1e21_V_per_m2": 11.4, "asymmetry": 0.02}}}, "structure": {"cell": {"a": 3.887, "b": 6.832, "c": 8.357}, "sites": [["Cr", "2a", 0, 0, 0], ["Sn", "2c", 0.5, 0.5, 0], ["F", "2b", 0, 0.5, 0.5], ["F", "4g", 0, 0.2818, 0], ["F", "4i", 0, 0, 0.2263]], "relaxed_in": "r²SCAN+U (U = 1 eV on Cr)", "starting_structure": "a calculated one from the Alexandria database"}, "ground_state": {"method": "r²SCAN+U", "program": "dft", "energy_above_hull_meV_per_atom": 75, "magnetic_order": "antiferromagnetic"}, "notes_on_the_results": {"notes": ["By Löwdin's projections, Cr's d orbitals hold 4.04 electrons, and dxy + dx²−y² − (dxz + dyz)/2 − dz² is −0.08, with z along the axis of Vzz. These counts move charge from anions to cations, so they compare only between sites with like neighbours, and to about 0.03 electron. A positive imbalance makes Vzz more positive, but uneven p orbitals, which aren't counted, often outweigh it.", "Where the asymmetry is near 1, Vzz's sign and axis say little."]}, "run_times": {"this_property": ["r²SCAN+U single point with electric field gradients (14 atoms, 180 k-points, spin-polarised): 13 s on 16 vCPUs (AMD EPYC).", "r²SCAN+U single point (14 atoms, 180 k-points, spin-polarised): 20 s on 16 vCPUs (AMD EPYC).", "Together these used 8.8 vCPU-minutes."]}}